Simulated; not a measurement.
{"reaction": "InH2F → InH + HF", "what": "Reductive elimination of H–F from fluorodihydridoindium, in the gas", "about": "Each species is calculated as one uncharged molecule in vacuum, in its lowest form found, whatever its form in a real solid, liquid or vapour. Molecules are chosen to fill series, and some have never been made.", "series": ["Reductive elimination of H–F from MH2F, in the gas", "Reductive elimination of H–X from InH2X, in the gas"], "method": {"program": "Our DFT code, in Gaussian basis sets, with all electrons and scalar relativity (X2C).", "structures": "Shapes, conformers and spins were searched with the learned potential OrbMol-v2. The lowest few of each spin were then relaxed in PBE0-D3(BJ), which also gave the harmonic vibrations. That used x2c-TZVPPall on C and H, and the energies' basis on other atoms.", "energies": "Single points on those structures, each with a search for lower electronic states, in x2c-TZVPPall (quadruple zeta from K on) with added diffuse functions, and with no counterpoise correction. Open shells are unrestricted, and so is a singlet where that lowers it. Each species has the spin that is lowest in ωB97M-V, which is the main method. ωB97M(2) is a double hybrid.", "CCSD(T)": "On restricted Hartree–Fock orbitals, in x2c-TZVPPall, plus MP2's change on going to x2c-QZVPPall with added diffuse functions. Hf to Hg instead have cc-pwCVTZ-PP and cc-pwCVQZ-PP, with core potentials. The valence is correlated, with any shells just under it, and the rest is frozen. It isn't extrapolated to a complete basis.", "ωB97M-V in PySCF": "A repeat in a second code, PySCF, on the same structures, in def2-TZVPPD, which has core potentials beyond Kr and otherwise no relativity.", "thermal_terms": "An ideal gas at 1 bar, of rigid rotors with PBE0-D3(BJ)'s unscaled harmonic vibrations. The entropy of modes under about 100 cm⁻¹ is damped by Grimme's formula. Only one conformer counts, so entropies and free energies of floppy molecules are rough. All the methods share these terms, and the spin–orbit shift.", "charges_and_bond_orders": "Intrinsic charges and spin populations come from our DFT code's own form of intrinsic atomic orbitals, and bond orders are Wiberg–Mayer indices in similar orbitals.", "spin_orbit_coupling": "Its shift is that of self-consistent two-component PBE0, in a triple-zeta basis with spin–orbit core potentials on heavy atoms. A light degenerate radical has its first-order lowering instead, and a free F, Cl or Br atom has its hydride's shift plus that lowering (an atom's from our DFT code's built-in PBE atom)."}, "check_against_measurements": "This reaction counts as unchecked, as the check had too few cases like it. On 16 measured enthalpies of reductive elimination (of H2, CH4, SiH4 or a halogen, mostly from groups 13 and 14), ωB97M-V is off by a mean of 11 kJ/mol (3.7%), and passes the marks that were set beforehand.", "check_of_the_search": "Of 139 random reactions that were searched again, with 2.5 times the effort and other random starts, 0 of 263 species and 2 of 32 saddles came out over 4 kJ/mol lower. The largest fall in a barrier was 41 kJ/mol (13%). The reaction enthalpies moved by a mean of 0.1 kJ/mol (0.04%). That leaves out 1 whose repeat hadn't ended.", "products_less_reactants": {"enthalpy_at_298_K_kJ_per_mol": {"ωB97M-V": 83.6, "PBE0-D3(BJ)": 76.8, "r²SCAN-D4": 95.8, "ωB97M(2)": 80.1, "CCSD(T)": 62.9, "ωB97M-V in PySCF": 79.0}, "agreement": "The 6 values agree on its sign. They span 33 kJ/mol, or 39% of ωB97M-V's.", "its_parts_kJ_per_mol": {"ωB97M-V electronic energy": 80.0, "spin–orbit shift": -0.1, "PBE0-D3(BJ) zero-point energy": -1.5, "heating to 298 K": 5.2}, "PBE0-D3(BJ)_entropy_at_298_K_J_per_mol_K": 116, "ωB97M-V_Gibbs_energy_at_1_bar_kJ_per_mol": {"298 K": 49, "500 K": 25, "700 K": 2}, "D3(BJ)_dispersion's_part_of_PBE0's_value_kJ_per_mol": 1.7}, "barrier": {"path": "One step, in the reactant's spin, in which a hydrogen moves from the centre to the ligand, which leaves. No other mechanism was searched, and one may be faster.", "search": "It's the lowest found in 16 tries with the learned potential OrbMol-v2, refined in PBE0-D3(BJ). It was followed downhill to both sides in PBE0-D3(BJ) too.", "check_against_measurements": "This reaction counts as unchecked, as the check had too few cases like it. A check on 9 measured activation energies (of β-hydride elimination from alkyls of B, Al and Ga, and of the decay of SiH4, Si2H6 and GeH4) missed its marks, as only 5 gave a saddle in PBE0. With ωB97M-V added for such saddles, 9 of the same cases give one, and ωB97M-V is off by a mean of 10 kJ/mol (6.3%), and most on Si2H6, whose saddle lies under its products. Its changes between like molecules are 83% off, and too few are clear for a verdict.", "from_the_separate_reactants_to_the_saddle_without_tunnelling": {"enthalpy_at_298_K_kJ_per_mol": {"ωB97M-V": 182.5, "PBE0-D3(BJ)": 167.5, "r²SCAN-D4": 161.5, "ωB97M(2)": 182.3, "CCSD(T)": 176.4, "ωB97M-V in PySCF": 180.8}, "agreement": "The 6 values agree on its sign. They span 21 kJ/mol, or 12% of ωB97M-V's.", "its_parts_kJ_per_mol": {"ωB97M-V electronic energy": 188.2, "spin–orbit shift": -0.1, "PBE0-D3(BJ) zero-point energy": -5.4, "heating to 298 K": -0.3}, "PBE0-D3(BJ)_entropy_at_298_K_J_per_mol_K": 5, "ωB97M-V_Gibbs_energy_at_1_bar_kJ_per_mol": {"298 K": 181, "500 K": 180, "700 K": 180}, "D3(BJ)_dispersion's_part_of_PBE0's_value_kJ_per_mol": 0.0}, "saddle_in_PBE0-D3(BJ)": {"imaginary_wavenumber_cm⁻¹": 1263, "breaking": [{"bond": "In–H", "length_Å": 1.751, "order": 0.74}, {"bond": "In–F", "length_Å": 2.203, "order": 0.47}], "forming": [{"bond": "F–H", "length_Å": 1.408, "order": 0.2}], "moving_hydrogen's_intrinsic_charge_e": 0.14, "centre's_intrinsic_charge_e": 0.64, "atoms_Å": "In 0.000 0.000 0.000; H -1.154 0.312 -1.280; H 0.628 -0.671 1.465; F -2.048 -0.539 -0.604"}}, "rates": {"method": "Transition-state theory for this one path, with no tunnelling or recrossing. It's capped where the step or its reverse would outrun the collisions of hard spheres 5 Å across. It's the forward rate alone, in the high-pressure limit, so a small molecule at a reactor's pressure can be far slower, and a surface far faster. The rates aren't checked against measurements, and an error of 10 kJ/mol changes one 8-fold at 300 °C. The methods share their entropies, whose error can be tenfold too, and isn't in the spread.", "200 °C": {"log10_of_the_rate_per_s": {"ωB97M-V": -6.9, "PBE0-D3(BJ)": -5.3, "r²SCAN-D4": -4.6, "ωB97M(2)": -6.9, "CCSD(T)": -6.3}, "spread_across_methods_in_powers_of_ten": 2.3, "in_ωB97M-V": {"set_by": "the saddle", "ΔH_kJ_per_mol": 182, "log10_of_the_prefactor_of_exp(−ΔH/RT)_per_s": 13.1}}, "300 °C": {"log10_of_the_rate_per_s": {"ωB97M-V": -3.4, "PBE0-D3(BJ)": -2.0, "r²SCAN-D4": -1.4, "ωB97M(2)": -3.3, "CCSD(T)": -2.8}, "spread_across_methods_in_powers_of_ten": 1.9, "in_ωB97M-V": {"set_by": "the saddle", "ΔH_kJ_per_mol": 181, "log10_of_the_prefactor_of_exp(−ΔH/RT)_per_s": 13.1}}, "400 °C": {"log10_of_the_rate_per_s": {"ωB97M-V": -0.8, "PBE0-D3(BJ)": 0.3, "r²SCAN-D4": 0.8, "ωB97M(2)": -0.8, "CCSD(T)": -0.4}, "spread_across_methods_in_powers_of_ten": 1.6, "in_ωB97M-V": {"set_by": "the saddle", "ΔH_kJ_per_mol": 180, "log10_of_the_prefactor_of_exp(−ΔH/RT)_per_s": 13.2}}}, "species": [{"species": "InH2F", "name": "fluorodihydridoindium", "formula": "H2FIn", "spin": "singlet", "starts_relaxed": {"by the learned potential": 16, "by DFT, until clearly higher": 3}, "in_PBE0-D3(BJ)": {"bonds_to_the_centre": [{"ligand": "H", "count": 2, "distances_Å": {"In–H": 1.703}, "bond_order": 0.92, "relaxed_force_constant_N_per_m": 204, "ligand's_intrinsic_charge_e": -0.17}, {"ligand": "F", "count": 1, "distances_Å": {"In–F": 1.962}, "bond_order": 0.62, "relaxed_force_constant_N_per_m": 310, "ligand's_intrinsic_charge_e": -0.63}], "angles_degrees": {"F–In–H": [110], "H–In–H": [139]}, "centre's_charge_e": {"intrinsic": 0.98, "Bader": 1.38}, "dipole_moment_D": 3.13, "highest_filled_level_eV": -8.77, "orbital_gap_eV": 6.9, "zero_point_energy_kJ_per_mol": 35.0, "entropy_at_298_K_J_per_mol_K": 265, "strongest_harmonic_infrared_bands_[cm⁻¹,km/mol]": [[406, 53], [536, 206], [559, 119], [1871, 24], [1885, 226]], "atoms_Å": "In 0.000 0.000 0.000; H 0.078 0.951 -1.411; H 0.984 -0.446 1.317; F -1.767 -0.838 0.156"}}, {"species": "InH", "name": "indium monohydride", "formula": "HIn", "spin": "singlet", "spins_tried": ["singlet", "triplet"], "starts_relaxed": {"by the learned potential": 14, "by DFT, until clearly higher": 2}, "in_PBE0-D3(BJ)": {"bonds_to_the_centre": [{"ligand": "H", "count": 1, "distances_Å": {"In–H": 1.851}, "bond_order": 0.94, "relaxed_force_constant_N_per_m": 124, "ligand's_intrinsic_charge_e": -0.24}], "centre's_charge_e": {"intrinsic": 0.24, "Bader": 0.5}, "dipole_moment_D": 0.8, "highest_filled_level_eV": -5.7, "orbital_gap_eV": 3.95, "zero_point_energy_kJ_per_mol": 8.7, "entropy_at_298_K_J_per_mol_K": 208, "strongest_harmonic_infrared_bands_[cm⁻¹,km/mol]": [[1454, 933]], "atoms_Å": "In 0.000 0.000 0.000; H -0.971 0.899 1.295"}}, {"species": "HF", "name": "hydrogen fluoride", "formula": "HF", "smiles": "F", "spin": "singlet"}], "run_times": ["search over shapes, conformers and spins, with the learned potential OrbMol-v2, 3 runs (2 to 4 atoms): 8 to 19 s each on 4 vCPUs (AMD EPYC).", "PBE0-D3(BJ) relaxations and vibrations, in our DFT code, 3 runs (2 to 4 atoms): 4 to 74 s each on 4 vCPUs (AMD EPYC).", "single points in four functionals, with PBE0's charges and bond orders, in our DFT code, 4 runs (2 to 4 atoms): 9 to 32 s each on 4 vCPUs (AMD EPYC).", "PBE0 single points without and with spin–orbit coupling, in our DFT code, 4 runs (2 to 4 atoms): 3 to 5 s each on 4 vCPUs (AMD EPYC).", "CCSD(T) in a triple-zeta basis, and MP2 in a quadruple-zeta one, in our DFT code, 4 runs (2 to 4 atoms): 3 to 11 s each on 4 vCPUs (AMD EPYC).", "search for the saddle point, with the learned potential OrbMol-v2 (4 atoms): 39 s on 4 vCPUs (AMD EPYC).", "PBE0-D3(BJ) saddle search and vibrations, in our DFT code (4 atoms): 90 s on 4 vCPUs (AMD EPYC)."]}